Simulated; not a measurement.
{"formula": "Lu5Si3B", "space_group": "P6_3/mcm", "property": "relaxed structure and formation energy", "method": {"name": "r²SCAN", "program": "dft", "known_error": "On alloys and other crystals with few anions or none in our tests, it missed measured formation enthalpies by 0.05 eV per atom and volumes by 1.5% on average. Its competing phases and elements may have used any of our builds. Put on one zero, their energies agreed within 0.13 meV per atom in nine of ten, but about one magnetic run in fifty ended in another state."}, "notes": ["A learned potential took the relaxation's first steps, and DFT finished it. No distortion of lower symmetry was looked for, except any that an order of spins or orbitals brings, so the crystal may be unstable against one.", "The hull is built from a list of measured and predicted phases of these elements, in the same method. Most of those were relaxed by a learned potential and then loosely by DFT, which in a few left the potential's cell as it was.", "The states at the Fermi level are averaged over about 0.1 eV.", "A label such as Lu1 counts that element's sites, in the structure's order.", "Our list of phases has no other structure of this formula, so none was compared."], "structure": {"cell": {"a": 8.277, "c": 6.133}, "sites": [["Lu", "4d", "1/3", "2/3", 0], ["Lu", "6g", 0.2385, 0, 0.25], ["Si", "6g", 0.5999, 0, 0.25], ["B", "2b", 0, 0, 0]], "relaxed_in": "r²SCAN", "before_relaxation": {"source": "a calculated one from the Materials Project", "space_group": "P6_3/mcm", "cell": {"a": 8.334, "c": 6.164}, "sites": [["Lu", "4d", "1/3", "2/3", 0], ["Lu", "6g", 0.2387, 0, 0.25], ["Si", "6g", 0.5993, 0, 0.25], ["B", "2b", 0, 0, 0]]}}, "values": {"formation_energy_eV_per_atom": -0.62, "energy_above_hull_meV_per_atom": 157, "cohesive_energy_eV_per_atom": 5.27, "band_gap_eV": 0.0, "states_at_fermi_level_per_eV_per_atom": 0.67, "unenhanced_sommerfeld_coefficient_mJ_per_K2_per_mol_of_atoms": 1.59, "density_g_per_cm3": 8.85, "volume_Å3_per_atom": 20.21, "magnetic_order": "none", "dimensions_of_bonding": 3, "is_polar": false, "nearest_neighbours_Å": {"Lu–B": 2.5, "Lu–Si": 2.89}, "neighbours": {"Lu1": "6 Si at 2.96 Å and 8 Lu (2 at 3.07 and 6 at 3.57 Å)", "Lu2": "2 B at 2.50 Å (76° apart), 5 Si (2 at 2.89, 1 at 2.99 and 2 at 3.35 Å) and 10 Lu (2 at 3.42, 4 at 3.57 and 4 at 3.65 Å)", "Si": "9 Lu at 2.89 to 3.35 Å", "B": "6 Lu at 2.50 Å [BLu₆ octahedron, angles 86 to 94°]"}, "shortest_distances_of_other_pairs_Å": {"Si–Si": 3.48}, "lowest_mixture_of_other_formulas": [{"formula": "Lu5Si3", "space_group": "P6_3/mcm", "share_of_atoms": 0.667, "formation_energy_eV_per_atom": -0.762, "structure_is_from": "the Materials Project"}, {"formula": "LuB2", "space_group": "P6/mmm", "share_of_atoms": 0.167, "formation_energy_eV_per_atom": -0.769, "structure_is_from": "the Materials Project"}, {"formula": "LuSi", "space_group": "Cmcm", "share_of_atoms": 0.167, "formation_energy_eV_per_atom": -0.848, "structure_is_from": "the Materials Project"}], "energy_above_that_mixture_meV_per_atom": 157}, "notes_on_the_results": {"notes": ["The formation energy is relative to hcp Lu (ferromagnetic in r²SCAN, unlike the real metal; the moments lower that metal by about 25 meV per Lu atom), diamond Si and α-rhombohedral B.", "The relaxed crystal is itself among the listed phases, one from the Materials Project, and the Materials Project or the COD lists a sample in its space group.", "No lower state came from starting with parallel or opposed spins. The first, coarse run had moments, which died in the relaxation."]}, "run_times": {"relaxation_and_ground_state": ["r²SCAN single point, 4 runs (18 atoms): from 16 s (6×6×6 k-mesh, light settings) to 36 s (288 k-points) on 4 vCPUs (Intel Xeon), summing to 1.7 min.", "r²SCAN single point, 8 runs (spin-polarised, light settings): from 13 s (18 atoms, 150 k-points) to 2.2 min (36 atoms, 108 k-points) on 16 vCPUs, summing to 5.0 min.", "r²SCAN relaxation, 2 runs (18 atoms, 150 k-points, spin-polarised, 5 steps): 23 to 26 s each on 16 vCPUs (AMD EPYC).", "r²SCAN single point with band energies (18 atoms, 175 k-points, bands at 78 k-points): 13 s on 16 vCPUs (AMD EPYC).", "Together these used 1.7 vCPU-hours."]}}